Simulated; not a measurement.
{"formula": "Sb4O5Cl2", "space_group": "P2_1/c", "property": "band gap under pressure", "method": {"name": "r²SCAN+rVV10, from cells of slightly less and more volume with the shape and atoms relaxed, at 0 K", "program": "dft", "known_error": "In our tests of r²SCAN on nine mostly stiff crystals without moments, the gap's dE/d ln V was on average 1.0 eV from the measured one and its dE/dP 7 meV per GPa, though a soft crystal's error per GPa can be many times that."}, "notes": ["Its molecules, chains or layers are only weakly bound to one another, so the modulus, and any slope per GPa, is rough.", "The slopes leave out spin–orbit coupling, which can change them.", "The remaining notes are on the crystal's structure and ground state.", "The gap in r²SCAN+rVV10 is typically 20 to 30% too narrow, by our tests.", "With spin–orbit coupling a gap in r²SCAN+rVV10 is usually too narrow, so it needn't be nearer the real one than the gap without."], "structure": {"cell": {"a": 6.246, "b": 5.135, "c": 13.42, "beta": 98.51}, "sites": [["Sb", "4e", 0.1874, 0.223, 0.5536], ["Sb", "4e", 0.2074, 0.6143, 0.8001], ["O", "2a", 0, 0, 0], ["O", "4e", 0.0708, 0.0072, 0.4186], ["O", "4e", 0.0728, 0.1632, 0.2098], ["Cl", "4e", 0.4879, 0.2073, 0.885]], "relaxed_in": "r²SCAN+rVV10", "starting_structure": "a measured one from the Crystallography Open Database"}, "values": {"gap_slope_with_pressure_meV_per_GPa": -49.4, "gap_slope_with_log_volume_eV": 1.78, "least_direct_gap_slope_with_log_volume_eV": 1.83, "hydrostatic_bulk_modulus_GPa": 36.0}, "ground_state": {"method": "r²SCAN+rVV10", "program": "dft", "energy_above_hull_meV_per_atom": 0, "band_gap_eV": 2.91, "band_gap_with_spin_orbit_eV": 2.8, "magnetic_order": "none"}, "notes_on_the_results": {"notes": ["With 2% less and more volume (steps of 0.02 in ln V), and the shape and atoms relaxed, the pressure changes by +0.77 and −0.67 GPa, which is a bulk modulus of 36.0 GPa. Each 1% of volume changes a by 0.61%, b by 0.18% and c by 0.20%, and the angles too.", "The r²SCAN+rVV10 gap changes by −37 meV when squeezed and by +34 meV when stretched, so dE/d ln V is 1.78 eV and dE/dP is −49.4 meV per GPa.", "The least direct gap changes by −37 meV when squeezed and by +36 meV when stretched, so its dE/d ln V is 1.83 eV and its dE/dP is −50.8 meV per GPa."]}, "run_times": {"this_property": ["r²SCAN+rVV10 relaxation in a fixed cell, 9 runs (22 atoms, 100 k-points): from 12 s (1 step) to 49 s (7 steps) on 16 vCPUs (AMD EPYC), summing to 4.5 min.", "r²SCAN+rVV10 single point with band energies, 3 runs (22 atoms, 24 k-points): from 10 s to 17 s (both of those: bands at 56 k-points) on 16 vCPUs (AMD EPYC), summing to 39 s.", "Together these used 83 vCPU-minutes."]}}